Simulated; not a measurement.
{"material": "amorphous Sc₀.₆Al₀.₄O₀.₉₁N₀.₃₉ on 4H-SiC", "family": "amorphous insulators on GaN and silicon carbide", "design": {"channel": "4H-SiC", "host": "Sc", "guest": "Al", "share": 0.4, "nitrogen": 0.3}, "what": "one periodic stack of amorphous Sc₀.₆Al₀.₄O₀.₉₁N₀.₃₉ and 4H-SiC(0001), with two interfaces", "formula": "Al19Sc29C120H24N22O51Si120", "method": "Quenched from the melt with the learned potential PET-MAD, and partly relaxed in r²SCAN with the channel's inner planes held. The barriers use this stack's line-up, HSE06 edges for the channel, and dielectric-dependent PBE0 edges for the vibrating glass. The channel is two mirrored halves, whose backs are capped with hydrogen and face each other across a gap.", "check_against_measurements": {"summary": "Barriers for holes were compared with 18 photoemission values from three groups, mostly of simple oxides on GaN. A change of insulator within one group's values was 0.63 eV off, against 1.03 eV for predicting no change, but among the metal oxides alone it was hardly better than predicting no change. Barriers for electrons failed the same check (1.6 eV off, no better than no change), and oxynitrides, the interface's own dipole and the other properties are unchecked.", "properties": {"barrier for holes": {"bar": "missed, with an error in a change of 0.63 eV, where 0.5 was allowed and predicting no change gives 1.03", "least_change_taken_as_resolved": "0.65 eV"}}, "failed": {"barrier for electrons": "an error in a change of 1.63 eV, against a bar of 0.50 and 1.60 for predicting no change"}}, "known_limit": "Against 12 measured cases on GaN and SiC, ten of this method's conduction edges were within about 0.8 eV, as often high as low. MgO's was about 3 eV too low, and that of an oxide of Al and Ti 1.5 eV too high. So a change in the barrier for electrons between insulators was no better than predicting none.", "caveats": ["By our own rule, a cell is partly crystallised if its cations' strongest Bragg peak is over half a perfect crystal's. Glassy ones have 0.15 to 0.4 of it, and some lie between.", "The hybrid's gaps of these glasses can miss those of real films by about 2 eV either way. Silica's is 9.9 eV against a measured 8.9 (Afanas'ev and Stesmans, 2000), and MgO's barriers on GaN are 2.3 eV for holes and 0.1 for electrons, against a measured 1.2 and 2.8 (Supardan and colleagues, 2019)."], "quench_ps": 13.8, "partly_crystallised": false, "strongest_bragg_peak_of_the_cations": 0.255, "barriers_ev": {"electrons": 0.515, "holes": 1.048}, "r2scan_gap_at_one_k_point_ev": 2.472, "largest_force_left_ev_angstrom": 0.053, "structure_from_learned_potential": {"lattice_angstrom": [[9.228, 5.328, 0.0], [-9.228, 5.328, 0.0], [0.0, 0.0, 45.238]], "sites_fractional": [["Si", 0.0018, 0.5002, 0.6055], ["Si", 0.1654, 0.8382, 0.6071], ["Si", 0.0027, 0.0021, 0.606], ["Si", 0.1622, 0.3344, 0.6043], ["Si", 0.3311, 0.6639, 0.6062], ["Si", 0.3357, 0.1749, 0.6086], ["Si", 0.4987, 0.5023, 0.6044], ["Si", 0.6651, 0.8323, 0.6079], ["Si", 0.4971, 0.9995, 0.6081], ["Si", 0.6676, 0.3339, 0.6042], ["Si", 0.8308, 0.6635, 0.604], ["Si", 0.8258, 0.1641, 0.6068], ["C", 0.1672, 0.6694, 0.5928], ["C", 0.3333, 0.0047, 0.5935], ["C", 0.1678, 0.1693, 0.5923], ["C", 0.3319, 0.5003, 0.5911], ["C", 0.498, 0.8324, 0.5933], ["C", 0.5009, 0.3365, 0.592], ["C", 0.6655, 0.6669, 0.592], ["C", 0.8321, 0.9996, 0.5927], ["C", 0.6619, 0.1644, 0.5919], ["C", 0.8355, 0.5005, 0.5912], ["C", 0.9976, 0.8325, 0.5917], ["C", 0.9953, 0.3315, 0.5916], ["Si", 0.1671, 0.6676, 0.5505], ["Si", 0.3335, 0.0012, 0.5512], ["Si", 0.1669, 0.1668, 0.5504], ["Si", 0.3332, 0.5003, 0.5496], ["Si", 0.4997, 0.8335, 0.5509], ["Si", 0.4995, 0.3333, 0.5502], ["Si", 0.6665, 0.6672, 0.55], ["Si", 0.833, 0.9999, 0.5508], ["Si", 0.6653, 0.1654, 0.5503], ["Si", 0.8342, 0.5002, 0.5496], ["Si", 0.9998, 0.8333, 0.5501], ["Si", 0.9988, 0.3324, 0.55], ["C", 0.1667, 0.5, 0.5363], ["C", 0.3333, 0.8333, 0.5363], ["C", 0.1667, 1.0, 0.5363], ["C", 0.3333, 0.3333, 0.5363], ["C", 0.5, 0.6667, 0.5363], ["C", 0.5, 0.1667, 0.5363], ["C", 0.6667, 0.5, 0.5363], ["C", 0.8333, 0.8333, 0.5363], ["C", 0.6667, 1.0, 0.5363], ["C", 0.8333, 0.3333, 0.5363], ["C", 0.0, 0.6667, 0.5363], ["C", 0.0, 0.1667, 0.5363], ["Si", 0.1667, 0.5, 0.4945], ["Si", 0.3333, 0.8333, 0.4945], ["Si", 0.1667, 1.0, 0.4945], ["Si", 0.3333, 0.3333, 0.4945], ["Si", 0.5, 0.6667, 0.4945], ["Si", 0.5, 0.1667, 0.4945], ["Si", 0.6667, 0.5, 0.4945], ["Si", 0.8333, 0.8333, 0.4945], ["Si", 0.6667, 1.0, 0.4945], ["Si", 0.8333, 0.3333, 0.4945], ["Si", 0.0, 0.6667, 0.4945], ["Si", 0.0, 0.1667, 0.4945], ["C", 0.1667, 0.6667, 0.4805], ["C", 0.3333, 0.0, 0.4805], ["C", 0.1667, 0.1667, 0.4805], ["C", 0.3333, 0.5, 0.4805], ["C", 0.5, 0.8333, 0.4805], ["C", 0.5, 0.3333, 0.4805], ["C", 0.6667, 0.6667, 0.4805], ["C", 0.8333, 0.0, 0.4805], ["C", 0.6667, 0.1667, 0.4805], ["C", 0.8333, 0.5, 0.4805], ["C", 0.0, 0.8333, 0.4805], ["C", 0.0, 0.3333, 0.4805], ["Si", 0.1667, 0.6667, 0.4388], ["Si", 0.3333, 0.0, 0.4388], ["Si", 0.1667, 0.1667, 0.4388], ["Si", 0.3333, 0.5, 0.4388], ["Si", 0.5, 0.8333, 0.4388], ["Si", 0.5, 0.3333, 0.4388], ["Si", 0.6667, 0.6667, 0.4388], ["Si", 0.8333, 0.0, 0.4388], ["Si", 0.6667, 0.1667, 0.4388], ["Si", 0.8333, 0.5, 0.4388], ["Si", 0.0, 0.8333, 0.4388], ["Si", 0.0, 0.3333, 0.4388], ["C", 1.0, 0.5, 0.425], ["C", 0.1667, 0.8333, 0.425], ["C", 0.0, 0.0, 0.425], ["C", 0.1667, 0.3333, 0.425], ["C", 0.3333, 0.6667, 0.425], ["C", 0.3333, 0.1667, 0.425], ["C", 0.5, 0.5, 0.425], ["C", 0.6667, 0.8333, 0.425], ["C", 0.5, 1.0, 0.425], ["C", 0.6667, 0.3333, 0.425], ["C", 0.8333, 0.6667, 0.425], ["C", 0.8333, 0.1667, 0.425], ["Si", 1.0, 0.5, 0.3831], ["Si", 0.1667, 0.8333, 0.3831], ["Si", 0.0, 0.0, 0.3831], ["Si", 0.1667, 0.3333, 0.3831], ["Si", 0.3333, 0.6667, 0.3831], ["Si", 0.3333, 0.1667, 0.3831], ["Si", 0.5, 0.5, 0.3831], ["Si", 0.6667, 0.8333, 0.3831], ["Si", 0.5, 1.0, 0.3831], ["Si", 0.6667, 0.3333, 0.3831], ["Si", 0.8333, 0.6667, 0.3831], ["Si", 0.8333, 0.1667, 0.3831], ["C", 0.1667, 0.6667, 0.3692], ["C", 0.3333, 0.0, 0.3692], ["C", 0.1667, 0.1667, 0.3692], ["C", 0.3333, 0.5, 0.3692], ["C", 0.5, 0.8333, 0.3692], ["C", 0.5, 0.3333, 0.3692], ["C", 0.6667, 0.6667, 0.3692], ["C", 0.8333, 0.0, 0.3692], ["C", 0.6667, 0.1667, 0.3692], ["C", 0.8333, 0.5, 0.3692], ["C", 0.0, 0.8333, 0.3692], ["C", 0.0, 0.3333, 0.3692], ["H", 0.1667, 0.6667, 0.3456], ["H", 0.3333, 0.0, 0.3456], ["H", 0.1667, 0.1667, 0.3456], ["H", 0.3333, 0.5, 0.3456], ["H", 0.5, 0.8333, 0.3456], ["H", 0.5, 0.3333, 0.3456], ["H", 0.6667, 0.6667, 0.3456], ["H", 0.8333, 0.0, 0.3456], ["H", 0.6667, 0.1667, 0.3456], ["H", 0.8333, 0.5, 0.3456], ["H", 0.0, 0.8333, 0.3456], ["H", 0.0, 0.3333, 0.3456], ["Si", 0.0028, 0.5008, 0.001], ["Si", 0.1694, 0.8416, 0.9999], ["Si", 0.9983, 0.9999, 0.999], ["Si", 0.1651, 0.3343, 0.0004], ["Si", 0.3343, 0.6712, 0.9988], ["Si", 0.335, 0.176, 0.9975], ["Si", 0.5032, 0.5043, 0.0008], ["Si", 0.6653, 0.834, 0.0001], ["Si", 0.4996, 0.0029, 0.9986], ["Si", 0.6721, 0.3314, 0.9996], ["Si", 0.833, 0.6667, 0.0013], ["Si", 0.8327, 0.1648, 0.0019], ["C", 0.1688, 0.6706, 0.0135], ["C", 0.336, 0.008, 0.0132], ["C", 0.1661, 0.1683, 0.0136], ["C", 0.3346, 0.5032, 0.0132], ["C", 0.4996, 0.8353, 0.0133], ["C", 0.5053, 0.3375, 0.0127], ["C", 0.667, 0.669, 0.014], ["C", 0.832, 0.9983, 0.0145], ["C", 0.6665, 0.166, 0.0141], ["C", 0.835, 0.4997, 0.0142], ["C", 0.9995, 0.8342, 0.0141], ["C", 0.9997, 0.3335, 0.0143], ["Si", 0.1674, 0.6677, 0.0555], ["Si", 0.3338, 0.0019, 0.055], ["Si", 0.1667, 0.1665, 0.0552], ["Si", 0.3336, 0.5007, 0.0555], ["Si", 0.4996, 0.8337, 0.0553], ["Si", 0.5007, 0.3335, 0.0551], ["Si", 0.6666, 0.6672, 0.056], ["Si", 0.8331, 0.9994, 0.0559], ["Si", 0.666, 0.1663, 0.0558], ["Si", 0.8336, 0.4998, 0.0559], ["Si", 0.0002, 0.8338, 0.0556], ["Si", 0.0001, 0.3332, 0.056], ["C", 0.1667, 0.5, 0.0695], ["C", 0.3333, 0.8333, 0.0695], ["C", 0.1667, 1.0, 0.0695], ["C", 0.3333, 0.3333, 0.0695], ["C", 0.5, 0.6667, 0.0695], ["C", 0.5, 0.1667, 0.0695], ["C", 0.6667, 0.5, 0.0695], ["C", 0.8333, 0.8333, 0.0695], ["C", 0.6667, 1.0, 0.0695], ["C", 0.8333, 0.3333, 0.0695], ["C", 0.0, 0.6667, 0.0695], ["C", 0.0, 0.1667, 0.0695], ["Si", 0.1667, 0.5, 0.1113], ["Si", 0.3333, 0.8333, 0.1113], ["Si", 0.1667, 1.0, 0.1113], ["Si", 0.3333, 0.3333, 0.1113], ["Si", 0.5, 0.6667, 0.1113], ["Si", 0.5, 0.1667, 0.1113], ["Si", 0.6667, 0.5, 0.1113], ["Si", 0.8333, 0.8333, 0.1113], ["Si", 0.6667, 1.0, 0.1113], ["Si", 0.8333, 0.3333, 0.1113], ["Si", 0.0, 0.6667, 0.1113], ["Si", 0.0, 0.1667, 0.1113], ["C", 0.1667, 0.6667, 0.1253], ["C", 0.3333, 0.0, 0.1253], ["C", 0.1667, 0.1667, 0.1253], ["C", 0.3333, 0.5, 0.1253], ["C", 0.5, 0.8333, 0.1253], ["C", 0.5, 0.3333, 0.1253], ["C", 0.6667, 0.6667, 0.1253], ["C", 0.8333, 0.0, 0.1253], ["C", 0.6667, 0.1667, 0.1253], ["C", 0.8333, 0.5, 0.1253], ["C", 0.0, 0.8333, 0.1253], ["C", 0.0, 0.3333, 0.1253], ["Si", 0.1667, 0.6667, 0.167], ["Si", 0.3333, 0.0, 0.167], ["Si", 0.1667, 0.1667, 0.167], ["Si", 0.3333, 0.5, 0.167], ["Si", 0.5, 0.8333, 0.167], ["Si", 0.5, 0.3333, 0.167], ["Si", 0.6667, 0.6667, 0.167], ["Si", 0.8333, 0.0, 0.167], ["Si", 0.6667, 0.1667, 0.167], ["Si", 0.8333, 0.5, 0.167], ["Si", 0.0, 0.8333, 0.167], ["Si", 0.0, 0.3333, 0.167], ["C", 1.0, 0.5, 0.1808], ["C", 0.1667, 0.8333, 0.1808], ["C", 0.0, 0.0, 0.1808], ["C", 0.1667, 0.3333, 0.1808], ["C", 0.3333, 0.6667, 0.1808], ["C", 0.3333, 0.1667, 0.1808], ["C", 0.5, 0.5, 0.1808], ["C", 0.6667, 0.8333, 0.1808], ["C", 0.5, 1.0, 0.1808], ["C", 0.6667, 0.3333, 0.1808], ["C", 0.8333, 0.6667, 0.1808], ["C", 0.8333, 0.1667, 0.1808], ["Si", 1.0, 0.5, 0.2226], ["Si", 0.1667, 0.8333, 0.2226], ["Si", 0.0, 0.0, 0.2226], ["Si", 0.1667, 0.3333, 0.2226], ["Si", 0.3333, 0.6667, 0.2226], ["Si", 0.3333, 0.1667, 0.2226], ["Si", 0.5, 0.5, 0.2226], ["Si", 0.6667, 0.8333, 0.2226], ["Si", 0.5, 1.0, 0.2226], ["Si", 0.6667, 0.3333, 0.2226], ["Si", 0.8333, 0.6667, 0.2226], ["Si", 0.8333, 0.1667, 0.2226], ["C", 0.1667, 0.6667, 0.2366], ["C", 0.3333, 0.0, 0.2366], ["C", 0.1667, 0.1667, 0.2366], ["C", 0.3333, 0.5, 0.2366], ["C", 0.5, 0.8333, 0.2366], ["C", 0.5, 0.3333, 0.2366], ["C", 0.6667, 0.6667, 0.2366], ["C", 0.8333, 0.0, 0.2366], ["C", 0.6667, 0.1667, 0.2366], ["C", 0.8333, 0.5, 0.2366], ["C", 0.0, 0.8333, 0.2366], ["C", 0.0, 0.3333, 0.2366], ["H", 0.1667, 0.6667, 0.2602], ["H", 0.3333, 0.0, 0.2602], ["H", 0.1667, 0.1667, 0.2602], ["H", 0.3333, 0.5, 0.2602], ["H", 0.5, 0.8333, 0.2602], ["H", 0.5, 0.3333, 0.2602], ["H", 0.6667, 0.6667, 0.2602], ["H", 0.8333, 0.0, 0.2602], ["H", 0.6667, 0.1667, 0.2602], ["H", 0.8333, 0.5, 0.2602], ["H", 0.0, 0.8333, 0.2602], ["H", 0.0, 0.3333, 0.2602], ["N", 0.1532, 0.8456, 0.6448], ["Sc", 0.8493, 0.3351, 0.6672], ["O", 0.5047, 0.5099, 0.9628], ["N", 0.0707, 0.3175, 0.8221], ["O", 0.829, 0.1498, 0.9657], ["O", 0.5602, 0.875, 0.7633], ["Al", 0.9725, 0.8144, 0.6567], ["O", 0.4695, 0.8302, 0.9081], ["N", 0.3199, 0.4746, 0.9154], ["N", 0.9853, 0.9943, 0.9614], ["Al", 0.4547, 0.1686, 0.8131], ["N", 0.5538, 0.4032, 0.9014], ["Sc", 0.7382, 0.6021, 0.881], ["O", 0.0414, 0.5682, 0.8528], ["O", 0.0145, 0.7605, 0.8024], ["Al", 0.1226, 0.3166, 0.7154], ["Al", 0.5393, 0.696, 0.6721], ["O", 0.4871, 0.9873, 0.6445], ["Al", 0.9022, 0.4572, 0.8817], ["Sc", 0.0293, 0.2104, 0.7747], ["Sc", 0.0026, 0.6648, 0.9444], ["O", 0.1567, 0.6375, 0.69], ["O", 0.1127, 0.1102, 0.8618], ["O", 0.2848, 0.7665, 0.7461], ["O", 0.1612, 0.6772, 0.914], ["O", 0.0097, 0.49, 0.642], ["O", 0.1733, 0.356, 0.6407], ["N", 0.8103, 0.1519, 0.6446], ["O", 0.1207, 0.0984, 0.7961], ["Al", 0.829, 0.4646, 0.7674], ["Sc", 0.8231, 0.2185, 0.8193], ["N", 0.1716, 0.8526, 0.9622], ["N", 0.3416, 0.2051, 0.6463], ["N", 0.9563, 0.3451, 0.9026], ["Sc", 0.8969, 0.7579, 0.7667], ["Sc", 0.8639, 0.5726, 0.8252], ["Sc", 0.6352, 0.978, 0.8838], ["Al", 0.3326, 0.3645, 0.9459], ["Al", 0.5906, 0.2549, 0.721], ["O", 0.69, 0.3065, 0.7546], ["N", 0.331, 0.2016, 0.9598], ["O", 0.9365, 0.611, 0.7447], ["Al", 0.7385, 0.9141, 0.7737], ["O", 0.4985, 0.0, 0.9627], ["Sc", 0.2554, 0.1192, 0.7566], ["O", 0.3385, 0.6798, 0.9617], ["O", 0.121, 0.897, 0.7536], ["O", 0.4412, 0.2872, 0.725], ["Sc", 0.9951, 0.9155, 0.8256], ["Sc", 0.6273, 0.0089, 0.6808], ["O", 0.8276, 0.6545, 0.642], ["Al", 0.0924, 0.4979, 0.82], ["Sc", 0.4327, 0.4771, 0.8795], ["Sc", 0.9605, 0.1713, 0.8794], ["O", 0.8231, 0.0102, 0.6937], ["N", 0.4483, 0.5401, 0.7573], ["Al", 0.4643, 0.8725, 0.7293], ["N", 0.803, 0.0446, 0.9112], ["Al", 0.8272, 0.9934, 0.948], ["O", 0.6882, 0.3257, 0.9627], ["N", 0.0937, 0.142, 0.7313], ["Al", 0.9359, 0.9741, 0.716], ["Sc", 0.6659, 0.4718, 0.9397], ["O", 0.9208, 0.446, 0.7995], ["Al", 0.8464, 0.0052, 0.6554], ["Sc", 0.3122, 0.8109, 0.668], ["Sc", 0.5003, 0.6877, 0.9303], ["Sc", 0.2388, 0.2676, 0.8266], ["Sc", 0.2171, 0.8254, 0.7856], ["N", 0.8135, 0.1098, 0.7814], ["O", 0.2287, 0.644, 0.8005], ["O", 0.8078, 0.84, 0.8008], ["Sc", 0.113, 0.7555, 0.7186], ["O", 0.8211, 0.6471, 0.9651], ["O", 0.493, 0.5075, 0.6422], ["O", 0.0129, 0.3476, 0.6905], ["N", 0.5674, 0.0716, 0.7211], ["Sc", 0.1408, 0.4817, 0.9299], ["O", 0.6681, 0.8347, 0.9629], ["Al", 0.3229, 0.3577, 0.6587], ["O", 0.3214, 0.6448, 0.6432], ["O", 0.2183, 0.9598, 0.9018], ["Sc", 0.2134, 0.0357, 0.6724], ["O", 0.6228, 0.1783, 0.8113], ["O", 0.7394, 0.5476, 0.788], ["O", 0.1737, 0.3522, 0.964], ["O", 0.3774, 0.0303, 0.7846], ["O", 0.0086, 0.4992, 0.9644], ["O", 0.1841, 0.9035, 0.8446], ["O", 0.6852, 0.3485, 0.64], ["O", 0.6163, 0.1546, 0.895], ["Sc", 0.6637, 0.4878, 0.6671], ["Sc", 0.166, 0.0215, 0.9415], ["Al", 0.2487, 0.0561, 0.8677], ["Sc", 0.7692, 0.2184, 0.9288], ["N", 0.4822, 0.8021, 0.694], ["O", 0.3999, 0.2801, 0.7928], ["O", 0.4129, 0.475, 0.8337], ["O", 0.2807, 0.9342, 0.6987], ["N", 0.6719, 0.8325, 0.6458], ["Sc", 0.5222, 0.4961, 0.7935], ["Al", 0.4469, 0.4638, 0.7206], ["Al", 0.5752, 0.2794, 0.8753], ["O", 0.716, 0.3781, 0.695], ["O", 0.7933, 0.0811, 0.8524], ["O", 0.6, 0.676, 0.8923], ["O", 0.8199, 0.8677, 0.7445], ["N", 0.7461, 0.4195, 0.8569], ["N", 0.003, 0.9934, 0.6443], ["Al", 0.1592, 0.4938, 0.6682], ["O", 0.9885, 0.854, 0.6955], ["N", 0.8741, 0.584, 0.9083], ["Sc", 0.0932, 0.7566, 0.8771], ["O", 0.1172, 0.3977, 0.7504], ["Sc", 0.3402, 0.8604, 0.9355], ["Sc", 0.2878, 0.5857, 0.762], ["Sc", 0.6163, 0.0963, 0.7686], ["N", 0.4113, 0.1965, 0.8514], ["N", 0.2939, 0.4259, 0.6938], ["O", 0.5911, 0.5866, 0.6951], ["O", 0.9034, 0.7439, 0.8557]]}, "structure_after_r2scan": {"lattice_angstrom": [[9.228, 5.328, 0.0], [-9.228, 5.328, 0.0], [0.0, 0.0, 45.238]], "sites_fractional": [["Si", 0.0011, 0.4981, 0.6052], ["Si", 0.165, 0.8357, 0.6069], ["Si", 0.0028, 0.0, 0.6059], ["Si", 0.1623, 0.3328, 0.6041], ["Si", 0.3297, 0.6614, 0.6058], ["Si", 0.3356, 0.1729, 0.6083], ["Si", 0.4985, 0.5007, 0.6043], ["Si", 0.6646, 0.8301, 0.608], ["Si", 0.4967, 0.9971, 0.6077], ["Si", 0.6677, 0.3316, 0.604], ["Si", 0.8302, 0.6612, 0.6041], ["Si", 0.8258, 0.1621, 0.6068], ["C", 0.1663, 0.6674, 0.5925], ["C", 0.3331, 0.0028, 0.5934], ["C", 0.1672, 0.1676, 0.5922], ["C", 0.3317, 0.4984, 0.591], ["C", 0.4977, 0.8303, 0.5932], ["C", 0.5011, 0.3351, 0.592], ["C", 0.6653, 0.6654, 0.5921], ["C", 0.8321, 0.9977, 0.5927], ["C", 0.6617, 0.1624, 0.5918], ["C", 0.8351, 0.4989, 0.5911], ["C", 0.9971, 0.8305, 0.5917], ["C", 0.9952, 0.3298, 0.5916], ["Si", 0.1668, 0.6672, 0.5505], ["Si", 0.3336, 0.0009, 0.5511], ["Si", 0.1667, 0.1665, 0.5504], ["Si", 0.3333, 0.5, 0.5496], ["Si", 0.4996, 0.833, 0.5509], ["Si", 0.4996, 0.333, 0.5502], ["Si", 0.6664, 0.6668, 0.5501], ["Si", 0.833, 0.9996, 0.5508], ["Si", 0.6653, 0.1651, 0.5503], ["Si", 0.8342, 0.5, 0.5497], ["Si", 0.9995, 0.8328, 0.5501], ["Si", 0.9987, 0.332, 0.5501], ["C", 0.1667, 0.5, 0.5363], ["C", 0.3333, 0.8333, 0.5363], ["C", 0.1667, 1.0, 0.5363], ["C", 0.3333, 0.3333, 0.5363], ["C", 0.5, 0.6667, 0.5363], ["C", 0.5, 0.1667, 0.5363], ["C", 0.6667, 0.5, 0.5363], ["C", 0.8333, 0.8333, 0.5363], ["C", 0.6667, 1.0, 0.5363], ["C", 0.8333, 0.3333, 0.5363], ["C", 0.0, 0.6667, 0.5363], ["C", 0.0, 0.1667, 0.5363], ["Si", 0.1667, 0.5, 0.4945], ["Si", 0.3333, 0.8333, 0.4945], ["Si", 0.1667, 1.0, 0.4945], ["Si", 0.3333, 0.3333, 0.4945], ["Si", 0.5, 0.6667, 0.4945], ["Si", 0.5, 0.1667, 0.4945], ["Si", 0.6667, 0.5, 0.4945], ["Si", 0.8333, 0.8333, 0.4945], ["Si", 0.6667, 1.0, 0.4945], ["Si", 0.8333, 0.3333, 0.4945], ["Si", 0.0, 0.6667, 0.4945], ["Si", 0.0, 0.1667, 0.4945], ["C", 0.1667, 0.6667, 0.4805], ["C", 0.3333, 0.0, 0.4805], ["C", 0.1667, 0.1667, 0.4805], ["C", 0.3333, 0.5, 0.4805], ["C", 0.5, 0.8333, 0.4805], ["C", 0.5, 0.3333, 0.4805], ["C", 0.6667, 0.6667, 0.4805], ["C", 0.8333, 0.0, 0.4805], ["C", 0.6667, 0.1667, 0.4805], ["C", 0.8333, 0.5, 0.4805], ["C", 0.0, 0.8333, 0.4805], ["C", 0.0, 0.3333, 0.4805], ["Si", 0.1667, 0.6667, 0.4388], ["Si", 0.3333, 0.0, 0.4388], ["Si", 0.1667, 0.1667, 0.4388], ["Si", 0.3333, 0.5, 0.4388], ["Si", 0.5, 0.8333, 0.4388], ["Si", 0.5, 0.3333, 0.4388], ["Si", 0.6667, 0.6667, 0.4388], ["Si", 0.8333, 0.0, 0.4388], ["Si", 0.6667, 0.1667, 0.4388], ["Si", 0.8333, 0.5, 0.4388], ["Si", 0.0, 0.8333, 0.4388], ["Si", 0.0, 0.3333, 0.4388], ["C", 1.0, 0.5, 0.425], ["C", 0.1667, 0.8333, 0.425], ["C", 0.0, 0.0, 0.425], ["C", 0.1667, 0.3333, 0.425], ["C", 0.3333, 0.6667, 0.425], ["C", 0.3333, 0.1667, 0.425], ["C", 0.5, 0.5, 0.425], ["C", 0.6667, 0.8333, 0.425], ["C", 0.5, 1.0, 0.425], ["C", 0.6667, 0.3333, 0.425], ["C", 0.8333, 0.6667, 0.425], ["C", 0.8333, 0.1667, 0.425], ["Si", 1.0, 0.5, 0.3831], ["Si", 0.1667, 0.8333, 0.3831], ["Si", 0.0, 0.0, 0.3831], ["Si", 0.1667, 0.3333, 0.3831], ["Si", 0.3333, 0.6667, 0.3831], ["Si", 0.3333, 0.1667, 0.3831], ["Si", 0.5, 0.5, 0.3831], ["Si", 0.6667, 0.8333, 0.3831], ["Si", 0.5, 1.0, 0.3831], ["Si", 0.6667, 0.3333, 0.3831], ["Si", 0.8333, 0.6667, 0.3831], ["Si", 0.8333, 0.1667, 0.3831], ["C", 0.1667, 0.6667, 0.3692], ["C", 0.3333, 0.0, 0.3692], ["C", 0.1667, 0.1667, 0.3692], ["C", 0.3333, 0.5, 0.3692], ["C", 0.5, 0.8333, 0.3692], ["C", 0.5, 0.3333, 0.3692], ["C", 0.6667, 0.6667, 0.3692], ["C", 0.8333, 0.0, 0.3692], ["C", 0.6667, 0.1667, 0.3692], ["C", 0.8333, 0.5, 0.3692], ["C", 0.0, 0.8333, 0.3692], ["C", 0.0, 0.3333, 0.3692], ["H", 0.1667, 0.6667, 0.3456], ["H", 0.3333, 0.0, 0.3456], ["H", 0.1667, 0.1667, 0.3456], ["H", 0.3333, 0.5, 0.3456], ["H", 0.5, 0.8333, 0.3456], ["H", 0.5, 0.3333, 0.3456], ["H", 0.6667, 0.6667, 0.3456], ["H", 0.8333, 0.0, 0.3456], ["H", 0.6667, 0.1667, 0.3456], ["H", 0.8333, 0.5, 0.3456], ["H", 0.0, 0.8333, 0.3456], ["H", 0.0, 0.3333, 0.3456], ["Si", 0.0023, 0.4991, 0.0009], ["Si", 0.1696, 0.8399, 0.9998], ["Si", 0.999, 0.999, 0.999], ["Si", 0.1648, 0.3334, 0.0008], ["Si", 0.3345, 0.6698, 0.9988], ["Si", 0.3351, 0.1745, 0.9976], ["Si", 0.5026, 0.5029, 0.001], ["Si", 0.6656, 0.8331, 0.0002], ["Si", 0.5, 0.0015, 0.9986], ["Si", 0.6723, 0.3305, 0.9995], ["Si", 0.8326, 0.665, 0.0009], ["Si", 0.8327, 0.1638, 0.0018], ["C", 0.1687, 0.669, 0.0133], ["C", 0.3363, 0.0065, 0.0131], ["C", 0.1663, 0.1674, 0.0137], ["C", 0.3344, 0.502, 0.0134], ["C", 0.4999, 0.8341, 0.0132], ["C", 0.5054, 0.3364, 0.0127], ["C", 0.6672, 0.668, 0.0139], ["C", 0.8324, 0.9977, 0.0144], ["C", 0.6667, 0.165, 0.014], ["C", 0.8351, 0.4989, 0.0141], ["C", 0.9994, 0.8327, 0.0139], ["C", 0.9993, 0.3324, 0.0143], ["Si", 0.1673, 0.6675, 0.0553], ["Si", 0.3339, 0.0016, 0.055], ["Si", 0.1664, 0.1662, 0.0553], ["Si", 0.3336, 0.5006, 0.0555], ["Si", 0.4997, 0.8335, 0.0553], ["Si", 0.5008, 0.3332, 0.0552], ["Si", 0.6667, 0.667, 0.0559], ["Si", 0.8331, 0.9991, 0.0559], ["Si", 0.666, 0.1661, 0.0557], ["Si", 0.8336, 0.4996, 0.0557], ["Si", 0.0, 0.8334, 0.0555], ["Si", 0.9998, 0.3329, 0.056], ["C", 0.1667, 0.5, 0.0695], ["C", 0.3333, 0.8333, 0.0695], ["C", 0.1667, 1.0, 0.0695], ["C", 0.3333, 0.3333, 0.0695], ["C", 0.5, 0.6667, 0.0695], ["C", 0.5, 0.1667, 0.0695], ["C", 0.6667, 0.5, 0.0695], ["C", 0.8333, 0.8333, 0.0695], ["C", 0.6667, 1.0, 0.0695], ["C", 0.8333, 0.3333, 0.0695], ["C", 0.0, 0.6667, 0.0695], ["C", 0.0, 0.1667, 0.0695], ["Si", 0.1667, 0.5, 0.1113], ["Si", 0.3333, 0.8333, 0.1113], ["Si", 0.1667, 1.0, 0.1113], ["Si", 0.3333, 0.3333, 0.1113], ["Si", 0.5, 0.6667, 0.1113], ["Si", 0.5, 0.1667, 0.1113], ["Si", 0.6667, 0.5, 0.1113], ["Si", 0.8333, 0.8333, 0.1113], ["Si", 0.6667, 1.0, 0.1113], ["Si", 0.8333, 0.3333, 0.1113], ["Si", 0.0, 0.6667, 0.1113], ["Si", 0.0, 0.1667, 0.1113], ["C", 0.1667, 0.6667, 0.1253], ["C", 0.3333, 0.0, 0.1253], ["C", 0.1667, 0.1667, 0.1253], ["C", 0.3333, 0.5, 0.1253], ["C", 0.5, 0.8333, 0.1253], ["C", 0.5, 0.3333, 0.1253], ["C", 0.6667, 0.6667, 0.1253], ["C", 0.8333, 0.0, 0.1253], ["C", 0.6667, 0.1667, 0.1253], ["C", 0.8333, 0.5, 0.1253], ["C", 0.0, 0.8333, 0.1253], ["C", 0.0, 0.3333, 0.1253], ["Si", 0.1667, 0.6667, 0.167], ["Si", 0.3333, 0.0, 0.167], ["Si", 0.1667, 0.1667, 0.167], ["Si", 0.3333, 0.5, 0.167], ["Si", 0.5, 0.8333, 0.167], ["Si", 0.5, 0.3333, 0.167], ["Si", 0.6667, 0.6667, 0.167], ["Si", 0.8333, 0.0, 0.167], ["Si", 0.6667, 0.1667, 0.167], ["Si", 0.8333, 0.5, 0.167], ["Si", 0.0, 0.8333, 0.167], ["Si", 0.0, 0.3333, 0.167], ["C", 1.0, 0.5, 0.1808], ["C", 0.1667, 0.8333, 0.1808], ["C", 0.0, 0.0, 0.1808], ["C", 0.1667, 0.3333, 0.1808], ["C", 0.3333, 0.6667, 0.1808], ["C", 0.3333, 0.1667, 0.1808], ["C", 0.5, 0.5, 0.1808], ["C", 0.6667, 0.8333, 0.1808], ["C", 0.5, 1.0, 0.1808], ["C", 0.6667, 0.3333, 0.1808], ["C", 0.8333, 0.6667, 0.1808], ["C", 0.8333, 0.1667, 0.1808], ["Si", 1.0, 0.5, 0.2226], ["Si", 0.1667, 0.8333, 0.2226], ["Si", 0.0, 0.0, 0.2226], ["Si", 0.1667, 0.3333, 0.2226], ["Si", 0.3333, 0.6667, 0.2226], ["Si", 0.3333, 0.1667, 0.2226], ["Si", 0.5, 0.5, 0.2226], ["Si", 0.6667, 0.8333, 0.2226], ["Si", 0.5, 1.0, 0.2226], ["Si", 0.6667, 0.3333, 0.2226], ["Si", 0.8333, 0.6667, 0.2226], ["Si", 0.8333, 0.1667, 0.2226], ["C", 0.1667, 0.6667, 0.2366], ["C", 0.3333, 0.0, 0.2366], ["C", 0.1667, 0.1667, 0.2366], ["C", 0.3333, 0.5, 0.2366], ["C", 0.5, 0.8333, 0.2366], ["C", 0.5, 0.3333, 0.2366], ["C", 0.6667, 0.6667, 0.2366], ["C", 0.8333, 0.0, 0.2366], ["C", 0.6667, 0.1667, 0.2366], ["C", 0.8333, 0.5, 0.2366], ["C", 0.0, 0.8333, 0.2366], ["C", 0.0, 0.3333, 0.2366], ["H", 0.1667, 0.6667, 0.2602], ["H", 0.3333, 0.0, 0.2602], ["H", 0.1667, 0.1667, 0.2602], ["H", 0.3333, 0.5, 0.2602], ["H", 0.5, 0.8333, 0.2602], ["H", 0.5, 0.3333, 0.2602], ["H", 0.6667, 0.6667, 0.2602], ["H", 0.8333, 0.0, 0.2602], ["H", 0.6667, 0.1667, 0.2602], ["H", 0.8333, 0.5, 0.2602], ["H", 0.0, 0.8333, 0.2602], ["H", 0.0, 0.3333, 0.2602], ["N", 0.1544, 0.843, 0.6446], ["Sc", 0.8499, 0.3306, 0.6671], ["O", 0.5023, 0.5069, 0.9631], ["N", 0.0772, 0.3128, 0.8215], ["O", 0.8298, 0.1474, 0.9656], ["O", 0.5659, 0.8695, 0.7632], ["Al", 0.9736, 0.8104, 0.6565], ["O", 0.4736, 0.8276, 0.908], ["N", 0.3184, 0.4658, 0.9153], ["N", 0.9883, 0.9935, 0.9613], ["Al", 0.46, 0.1621, 0.813], ["N", 0.56, 0.398, 0.9009], ["Sc", 0.7427, 0.5982, 0.8807], ["O", 0.0474, 0.5644, 0.8524], ["O", 0.0203, 0.7562, 0.8023], ["Al", 0.1231, 0.3101, 0.7148], ["Al", 0.5473, 0.693, 0.6726], ["O", 0.4867, 0.9831, 0.6442], ["Al", 0.9073, 0.4539, 0.8811], ["Sc", 0.0347, 0.2053, 0.7745], ["Sc", 0.0033, 0.6626, 0.9443], ["O", 0.1574, 0.6329, 0.6897], ["O", 0.1198, 0.109, 0.8623], ["O", 0.2889, 0.7611, 0.7456], ["O", 0.166, 0.6747, 0.9144], ["O", 0.0077, 0.4864, 0.6417], ["O", 0.1738, 0.3539, 0.6406], ["N", 0.8107, 0.1477, 0.6446], ["O", 0.1272, 0.0947, 0.7958], ["Al", 0.8335, 0.4581, 0.7673], ["Sc", 0.8287, 0.2147, 0.8193], ["N", 0.1728, 0.8514, 0.962], ["N", 0.3411, 0.2023, 0.6461], ["N", 0.9585, 0.3421, 0.9028], ["Sc", 0.9025, 0.7525, 0.7665], ["Sc", 0.8693, 0.5681, 0.8249], ["Sc", 0.6394, 0.9768, 0.8837], ["Al", 0.3295, 0.3611, 0.9467], ["Al", 0.5925, 0.2475, 0.7211], ["O", 0.694, 0.3004, 0.7544], ["N", 0.3318, 0.1995, 0.9598], ["O", 0.9422, 0.6055, 0.7449], ["Al", 0.7441, 0.9084, 0.7737], ["O", 0.4994, 0.9987, 0.9627], ["Sc", 0.2594, 0.1133, 0.7565], ["O", 0.3391, 0.677, 0.9616], ["O", 0.126, 0.892, 0.7536], ["O", 0.4425, 0.2784, 0.7253], ["Sc", 0.0008, 0.9109, 0.8255], ["Sc", 0.6273, 0.0022, 0.6801], ["O", 0.827, 0.6511, 0.6421], ["Al", 0.0974, 0.493, 0.8196], ["Sc", 0.4377, 0.4729, 0.8803], ["Sc", 0.9655, 0.1692, 0.8799], ["O", 0.8264, 0.0061, 0.6937], ["N", 0.4456, 0.5268, 0.7576], ["Al", 0.4693, 0.866, 0.7294], ["N", 0.8072, 0.0414, 0.9112], ["Al", 0.8293, 0.9919, 0.9483], ["O", 0.6879, 0.3253, 0.9625], ["N", 0.0976, 0.1361, 0.7309], ["Al", 0.9383, 0.9686, 0.7158], ["Sc", 0.6587, 0.4676, 0.9402], ["O", 0.9258, 0.4405, 0.7993], ["Al", 0.8482, 0.0022, 0.6554], ["Sc", 0.3122, 0.8077, 0.6676], ["Sc", 0.5036, 0.6873, 0.9311], ["Sc", 0.2456, 0.2628, 0.8267], ["Sc", 0.222, 0.8193, 0.7851], ["N", 0.819, 0.1046, 0.7813], ["O", 0.2326, 0.6374, 0.7998], ["O", 0.8142, 0.8354, 0.8006], ["Sc", 0.117, 0.7521, 0.7184], ["O", 0.8203, 0.6436, 0.9646], ["O", 0.4932, 0.5054, 0.6422], ["O", 0.0151, 0.3432, 0.6899], ["N", 0.5698, 0.0646, 0.721], ["Sc", 0.1428, 0.4806, 0.9303], ["O", 0.6695, 0.8336, 0.9629], ["Al", 0.3231, 0.3551, 0.6585], ["O", 0.3157, 0.6408, 0.6426], ["O", 0.2219, 0.956, 0.9022], ["Sc", 0.2133, 0.033, 0.6723], ["O", 0.6288, 0.1737, 0.8111], ["O", 0.7444, 0.5418, 0.7878], ["O", 0.1731, 0.3511, 0.9645], ["O", 0.3826, 0.0234, 0.7848], ["O", 0.0074, 0.4966, 0.9643], ["O", 0.184, 0.8979, 0.8451], ["O", 0.6867, 0.3442, 0.6397], ["O", 0.62, 0.1505, 0.8952], ["Sc", 0.6624, 0.4799, 0.6667], ["Sc", 0.1677, 0.0197, 0.9412], ["Al", 0.2533, 0.0509, 0.8679], ["Sc", 0.7708, 0.2167, 0.929], ["N", 0.484, 0.7952, 0.6939], ["O", 0.4058, 0.2736, 0.7931], ["O", 0.4203, 0.4692, 0.8343], ["O", 0.2823, 0.9309, 0.6983], ["N", 0.6736, 0.8302, 0.646], ["Sc", 0.5267, 0.4894, 0.7935], ["Al", 0.4475, 0.4541, 0.7206], ["Al", 0.5802, 0.2742, 0.8748], ["O", 0.7144, 0.3701, 0.6947], ["O", 0.7997, 0.0798, 0.8528], ["O", 0.605, 0.6687, 0.8945], ["O", 0.8245, 0.8619, 0.7443], ["N", 0.7511, 0.4148, 0.8567], ["N", 0.0042, 0.9898, 0.6442], ["Al", 0.1582, 0.491, 0.6673], ["O", 0.9905, 0.8487, 0.6954], ["N", 0.8879, 0.5902, 0.9065], ["Sc", 0.0933, 0.7497, 0.8779], ["O", 0.1157, 0.3906, 0.7498], ["Sc", 0.3433, 0.8603, 0.9352], ["Sc", 0.2879, 0.5773, 0.761], ["Sc", 0.6208, 0.0906, 0.7686], ["N", 0.4161, 0.1887, 0.8512], ["N", 0.2958, 0.4187, 0.6941], ["O", 0.5927, 0.5788, 0.6954], ["O", 0.9039, 0.7384, 0.8547]]}, "definitions": "The barrier for holes is the channel's valence edge less the insulator's, and that for electrons is the insulator's conduction edge less the channel's. By our own rule, the glass's valence edge passes over one filled level for every 20 anions, which in oxides usually puts it 0.2 to 0.7 eV under the highest, and with nitrogen can put it further. Its conduction edge passes over up to as many empty levels that are spread over fewer than ten atoms.", "run_times": ["r²SCAN and HSE06 on the channel's crystal (8 atoms): 8 s on 16 vCPUs (Intel Xeon).", "melt, quench and vibrations of the glass with PET-MAD, 6 runs (115 atoms): 2,372 to 2,706 s each on 4 vCPUs (AMD EPYC).", "r²SCAN relaxation of the glass in the DFT code, 6 runs (115 atoms): 135 to 546 s each on 16 vCPUs (AMD EPYC, Intel Xeon).", "levels of the glass in the DFT code, once with HSE06 and twice with dielectric-dependent PBE0, 6 runs (115 atoms): 209 to 285 s each on 16 vCPUs (AMD EPYC).", "melt and quench of the insulator on the channel with PET-MAD, 10 runs (289 atoms): 1,029 to 3,092 s each on 16 vCPUs (AMD EPYC, Intel Xeon).", "r²SCAN relaxation of the stack in the DFT code, 10 runs (385 atoms): 173 to 408 s each on 16 vCPUs (AMD EPYC, Intel Xeon)."]}